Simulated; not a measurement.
{"formula": "Ac2NSBr", "space_group": "C2/m", "property": "spin–orbit splittings at the band edges", "method": {"name": "r²SCAN with spin–orbit coupling", "program": "dft", "known_error": "In our tests on 11 semiconductors with no atom heavier than tellurium, r²SCAN's split-off energies were typically 5% under the measured ones (in Carrier and Wei, arXiv:cond-mat/0403409), while its gaps are usually too narrow, and its spin splittings have had only one test against measurement (Sakano et al., arXiv:1205.3005)."}, "notes": ["The bands, and so the gap, were made self-consistent with spin–orbit coupling, with no atom moved.", "The crystal has an inversion, which with time reversal keeps every level twofold, so no band's spins are split.", "Coordinates of k are in the reciprocal axes of the conventional cell.", "The remaining notes are on the crystal's structure and ground state.", "The gap in r²SCAN+rVV10 is typically 20 to 30% too narrow, by our tests."], "values": {"r²SCAN_gap_without_the_coupling_eV": 1.55, "r²SCAN_gap_with_the_coupling_eV": 1.52, "valence_top_at": "near k = (0, 0.51, 0)", "conduction_bottom_at": "Γ", "valence_spin_splitting_meV": 0, "valence_spin_splitting_coefficient_α_eV_Å": 0, "conduction_spin_splitting_meV": 0, "conduction_spin_splitting_coefficient_α_eV_Å": 0}, "structure": {"cell": {"a": 16.102, "b": 4.218, "c": 9.346, "beta": 117.44}, "sites": [["Ac", "4i", 0.1148, 0, 0.1907], ["Ac", "4i", 0.3876, 0, 0.183], ["N", "4i", 0.0547, 0, 0.8951], ["S", "4i", 0.2608, 0, 0.8285], ["Br", "4i", 0.391, 0, 0.5468]], "relaxed_in": "r²SCAN+rVV10", "starting_structure": "a calculated one from the Alexandria database"}, "ground_state": {"method": "r²SCAN+rVV10", "program": "dft", "energy_above_hull_meV_per_atom": 23, "magnetic_order": "none"}, "notes_on_the_results": {"notes": ["Without the coupling, neither edge is a threefold level that lies clear of the other bands, so no split-off energy is given."]}, "run_times": {"this_property": ["r²SCAN single point, 2 runs (10 atoms): 16 s (36 k-points) and 46 s (144 k-points) on 4 vCPUs (Intel Xeon).", "r²SCAN single point with band energies (10 atoms, 36 k-points, bands at 85 k-points): 7 s on 16 vCPUs (AMD EPYC).", "r²SCAN single point with band energies, 2 runs (10 atoms, 36 k-points): 16 s (bands at 15 k-points) and 19 s (bands at 20 k-points) on 4 vCPUs (Intel Xeon).", "r²SCAN+SOC single point with band energies (10 atoms, 36 k-points, with a search for the band edges over many further k-points): 4.5 min on 16 vCPUs (AMD EPYC).", "Together these used 80 vCPU-minutes."]}}